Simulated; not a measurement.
{"formula": "TlAsSe2", "space_group": "P2_1/c", "property": "relaxed structure and ground state", "method": {"name": "OFR2", "program": "VASP 6.6.1", "in_general": "The crystal is relaxed with density functional theory in VASP, a plane-wave PAW code, using OFR2, a meta-GGA functional that takes the density's Laplacian in place of the orbitals' kinetic energy, with spin. DFT starts from a learned potential's guess (PET-MAD or PET-OMat) where that lies near the starting structure, and from the starting structure too where the guess goes far. A few collinear magnetic orders are tried wherever a moment survives, and the relaxation keeps the starting symmetry unless such an order lowers it. All this is at 0 K, for perfectly ordered crystals, without zero-point energy, spin–orbit coupling, a Hubbard U or long-range dispersion forces. VASP gives the energies, forces and stresses, and our own optimiser moves the atoms and the cell, with the stress corrected for the finite cutoff. In our tests 14 of 17 magnets with up to four atoms gave a result, for 4 to 38 core-hours each, and most larger ones hadn't after three hours on 16 CPUs. Its stress missed its energy's slope by enough to move the volumes of elemental H, Mn and Fe by 4 to 5%, and its forces on Zr were noisy by up to 0.08 eV/Å. Two elements that it doesn't take here converged in it to energies that seem too low by over 0.1 eV per atom, and a compound could do the same.", "caveats": ["Spin–orbit coupling, which is left out, may narrow or close this gap. In our tests on 202 insulators with thallium, pooled over methods from PBE and r²SCAN to hybrids and G₀W₀, it took 0.15 eV off the gap in the median, and up to 1.0.", "In our tests this functional took one or more elements, which it isn't run on, to energies that seem too low by over 0.1 eV per atom. A compound could do the same."]}, "structure": {"cell": {"a": 6.234, "b": 23.624, "c": 12.401, "beta": 108.62}, "sites": [["Tl", "4e", 0.0479, 0.1779, 0.2709], ["Tl", "4e", 0.1347, 0.5671, 0.6106], ["Tl", "4e", 0.1539, 0.0773, 0.6189], ["Tl", "4e", 0.3249, 0.1739, 0.9958], ["As", "4e", 0.2217, 0.7057, 0.0052], ["As", "4e", 0.3745, 0.6895, 0.7473], ["As", "4e", 0.4112, 0.5527, 0.3611], ["As", "4e", 0.4183, 0.0549, 0.3912], ["Se", "4e", 0.0027, 0.6889, 0.7649], ["Se", "4e", 0.1572, 0.6957, 0.4882], ["Se", "4e", 0.2126, 0.0615, 0.1587], ["Se", "4e", 0.226, 0.5622, 0.1495], ["Se", "4e", 0.3511, 0.0458, 0.8746], ["Se", "4e", 0.3471, 0.5448, 0.8879], ["Se", "4e", 0.4261, 0.1924, 0.5411], ["Se", "4e", 0.4459, 0.7117, 0.2226]], "relaxed_in": "OFR2", "starting_structure": "a measured one from the Crystallography Open Database", "before_relaxation": {"space_group": "P2_1/c", "cell": {"a": 6.243, "b": 23.633, "c": 12.356, "beta": 106.66}, "sites": [["Tl", "4e", 0.0498, 0.1782, 0.2779], ["Tl", "4e", 0.1452, 0.5642, 0.6038], ["Tl", "4e", 0.152, 0.0743, 0.6166], ["Tl", "4e", 0.3366, 0.1716, 0.9951], ["As", "4e", 0.2152, 0.7027, 0.0051], ["As", "4e", 0.3765, 0.6894, 0.7474], ["As", "4e", 0.4101, 0.554, 0.3598], ["As", "4e", 0.4202, 0.0562, 0.3914], ["Se", "4e", 0.0105, 0.6903, 0.7627], ["Se", "4e", 0.1473, 0.6957, 0.4812], ["Se", "4e", 0.2256, 0.065, 0.1639], ["Se", "4e", 0.2292, 0.5674, 0.1479], ["Se", "4e", 0.3398, 0.0442, 0.8714], ["Se", "4e", 0.345, 0.5416, 0.885], ["Se", "4e", 0.4364, 0.1938, 0.5487], ["Se", "4e", 0.4432, 0.7148, 0.2196]]}}, "values": {"volume_Å3_per_atom": 27.04, "density_g_per_cm3": 6.71, "formation_energy_eV_per_atom": -0.254, "band_gap_eV": 0.99, "least_direct_gap_eV": 1.03, "magnetic_order": "none"}, "measured": ["Measured at an unlisted temperature: a = 6.243 Å, b = 23.633 Å, c = 12.356 Å and β = 106.66° (Wacker and Kutoglu, Zeitschrift für Kristallographie - New Crystal Structures, 2003; COD 8100311). The relaxed volume is 0.9% smaller. In the measured cell, the relaxed fractional coordinates put every atom within 0.14 Å of its measured place."], "notes_on_the_results": {"notes": ["Relaxed TlAsSe₂: space group P2_1/c, 64 atoms in the primitive cell, 27.04 Å³ per atom, 6.71 g/cm³", "Neighbours: Tl1 and Tl3 have 7 Se at 3.08 to 3.53 Å. Tl2 and Tl4 have 7 Se at 3.10 to 3.69 Å, 1 As at 3.44 to 3.49 Å and 1 Tl at 3.73 Å [2 more As at 3.94 to 4.04 Å]. As1 has 3 Se (1 at 2.36, 1 at 2.46 and 1 at 2.61 Å) [AsSe₃ trigonal pyramid]. As2 and As3 have 3 Se at 2.37 to 2.52 Å and 1 Tl at 3.44 to 3.49 Å. As4 has 4 Se at 2.40 to 2.76 Å. Se1, Se2 and Se5 have 1 As at 2.36 to 2.40 Å and 4 Tl at 3.08 to 3.69 Å. Se3 has 2 As at 2.44 and 2.76 Å (88° apart) and 4 Tl at 3.10 to 3.54 Å. Se4, Se6, Se7 and Se8 have 2 As at 2.40 to 2.67 Å (92 to 97° apart) and 3 Tl at 3.19 to 3.53 Å.", "DFT ends in this structure both from the starting structure and from a learned potential's guess.", "Formation energy: −0.254 eV per atom, from hcp Tl (space group P6_3/mmc), grey As (space group R-3m) and trigonal Se (space group P3_121).", "Magnetism: no moments survive from a start with parallel spins.", "Band gap (OFR2): 0.99 eV, indirect, from a point near k = (0.44, 0.17, −0.33) to the zone-boundary point k = (0.5, 0, 0). At their nearest, the two edges' k-points lie 0.21 Å⁻¹ apart. The least direct gap is 1.03 eV, at the zone-boundary point k = (0.5, 0, 0). Spin–orbit coupling, which is left out, may narrow or close this gap. In our tests on 202 insulators with thallium, pooled over methods from PBE and r²SCAN to hybrids and G₀W₀, it took 0.15 eV off the gap in the median, and up to 1.0. Here k is in the reciprocal axes of the conventional cell."]}, "run_times": {"this_calculation": ["The learned potential PET-MAD, first guess at the structure, which DFT may not use (64 atoms): 17 s on 4 vCPUs (Intel Xeon).", "VASP, OFR2 single point, 2 runs (64 atoms, 6 k-points, spin-polarised, light settings): 38 to 66 min each on 16 vCPUs.", "The learned potential PET-OMat, finite-difference Hessian to precondition DFT's relaxation, 4 runs (64 atoms): 20 to 28 s each on 4 vCPUs (AMD EPYC), summing to 94 s.", "VASP, OFR2 relaxation, 4 runs (64 atoms): from 94 min (4 k-points, 10 steps) to 9.4 h (6 k-points, 15 steps) on 32 vCPUs (Intel Xeon), summing to 25 h.", "VASP, OFR2 single point with band energies (64 atoms, 8 k-points, bands at 132 k-points): 5.7 h on 32 vCPUs (Intel Xeon).", "Together these used 1016 vCPU-hours."]}}